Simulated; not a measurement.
{"formula": "BaMg2Al2N4", "space_group": "Cm", "property": "Seebeck coefficient against doping and temperature", "of": {"carriers": "holes"}, "method": {"name": "Boltzmann equation at a constant relaxation time, on HSE06's bands with spin–orbit coupling, as our own script fitted them to its levels and r²SCAN's", "program": "The DFT code and BoltzTraP2 26.3.1", "known_error": "In our only tests with gaps over 1 eV in r²SCAN, on three oxides and TiCoSb, whose gaps reach 2.2 eV, it fell short of all 14 measured coefficients, typically by a third."}, "notes": ["BoltzTraP2 interpolated the bands from 615 k-points that symmetry leaves distinct, and misses further points near the edges by about 1 meV.", "Each mass is that of one parabolic band with as many holes and the same conductivity or Seebeck coefficient.", "The values without an axis are for grains of all orientations side by side. In so low a symmetry the axes are the conductivity's principal ones, which are found anew at each doping and temperature.", "While one sign of carrier conducts, the coefficient depends on how the relaxation time changes with energy, and not on its length. The second set of values has scattering in proportion to the density of states, which in doped crystals missed measurements by more, nearly always falling short, and sometimes had the wrong sign.", "Doping only moves the Fermi level in the static crystal's bands, which is crude at 10²¹ per cm³. Phonon drag and polarons are left out, and whether the crystal can be so doped or so heated isn't calculated.", "The remaining notes are on the crystal's structure and ground state.", "The gap in r²SCAN is typically 20 to 30% too narrow, by our tests."], "caution": "The crystal's structure or ground state is in some doubt; see the notes after the results.", "structure": {"cell": {"a": 11.581, "b": 3.387, "c": 8.254, "beta": 134.47}, "sites": [["Ba", "2a", 0, 0, 0], ["Mg", "2a", 0.1838, 0, 0.8214], ["Mg", "2a", 0.3785, 0, 0.5513], ["Al", "2a", 0.6459, 0, 0.4567], ["Al", "2a", 0.8155, 0, 0.1887], ["N", "2a", 0.2256, 0, 0.6176], ["N", "2a", 0.4151, 0, 0.2161], ["N", "2a", 0.6161, 0, 0.8714], ["N", "2a", 0.7601, 0, 0.357]], "relaxed_in": "r²SCAN", "starting_structure": "a calculated one, made by putting other elements into a structure from the Materials Project or the Crystallography Open Database and relaxing it with the learned potential PET-OMat"}, "values": {"net_doping_per_cm3": [1e+18, 1e+19, 1e+20, 1e+21], "seebeck_coefficient_microvolt_per_K": {"300 K": [596, 398, 211, 82], "600 K": [707, 509, 315, 148], "900 K": [775, 576, 380, 198]}, "seebeck_coefficient_with_scattering_by_density_of_states_microvolt_per_K": {"300 K": [527, 330, 148, 20], "600 K": [625, 427, 233, 68], "900 K": [688, 489, 293, 113]}, "seebeck_coefficient_by_axis_microvolt_per_K": {"best conducting": {"300 K": [596, 399, 211, 74], "600 K": [701, 503, 308, 139], "900 K": [766, 567, 371, 188]}, "second": {"300 K": [598, 400, 213, 89], "600 K": [709, 511, 317, 146], "900 K": [768, 570, 373, 186]}, "third": {"300 K": [591, 394, 206, 86], "600 K": [714, 516, 323, 166], "900 K": [799, 601, 405, 227]}}, "conductivity_over_relaxation_time_1e18_per_ohm_m_s": {"300 K": [0.02, 0.2, 1.9, 15], "600 K": [0.016, 0.16, 1.6, 13], "900 K": [0.013, 0.13, 1.3, 11]}, "conductivity_over_relaxation_time_by_axis_1e18_per_ohm_m_s": {"best conducting": {"300 K": [0.025, 0.25, 2.5, 20], "600 K": [0.02, 0.2, 2.0, 16], "900 K": [0.016, 0.16, 1.5, 13]}, "second": {"300 K": [0.02, 0.2, 2.0, 16], "600 K": [0.017, 0.17, 1.7, 14], "900 K": [0.013, 0.13, 1.3, 12]}, "third": {"300 K": [0.014, 0.14, 1.3, 9.9], "600 K": [0.011, 0.11, 1.1, 9.3], "900 K": [0.0094, 0.094, 0.93, 8.7]}}, "fermi_level_below_the_valence_band_top_eV": {"300 K": [-0.11, -0.05, 0.02, 0.14], "600 K": [-0.29, -0.17, -0.05, 0.1], "900 K": [-0.5, -0.32, -0.14, 0.06]}, "conductivity_mass_in_electron_masses": {"300 K": [1.4, 1.4, 1.5, 1.8], "600 K": [1.8, 1.8, 1.8, 2.1], "900 K": [2.2, 2.2, 2.2, 2.5]}, "seebeck_mass_in_electron_masses": {"300 K": [2.2, 2.2, 2.3, 2.8], "600 K": [2.6, 2.6, 2.7, 3.0], "900 K": [2.9, 2.9, 3.0, 3.1]}, "highest_power_factor_over_relaxation_time_1e10_W_per_m_K2_s": {"300 K": 10, "600 K": 29, "900 K": 44}, "doping_at_that_power_factor_per_cm3": {"300 K": 1e+21, "600 K": 1e+21, "900 K": 1e+21}, "seebeck_coefficient_at_that_power_factor_microvolt_per_K": {"300 K": 82, "600 K": 148, "900 K": 198}, "with_a_coefficient_of_at_least_100_microvolt_per_K": {"highest_power_factor_over_relaxation_time_1e10_W_per_m_K2_s": {"300 K": 10}, "doping_at_that_power_factor_per_cm3": {"300 K": 5e+20}, "seebeck_coefficient_at_that_power_factor_microvolt_per_K": {"300 K": 105}}, "gap_of_these_bands_eV": 3.34}, "ground_state": {"method": "r²SCAN", "program": "dft", "energy_above_hull_meV_per_atom": 6, "magnetic_order": "none"}, "notes_on_the_results": {"notes": ["The bands are r²SCAN's, corrected by a fit to HSE06's own levels at 67 k-points. Near the edges the fit misses a point that is left out of it by about 4 meV, on average.", "The bands have a gap of 3.34 eV, against a gap of 2.66 eV in r²SCAN with spin–orbit coupling.", "Within 0.3 eV of their top, the valence bands have maxima at a point near k = (0.01, 0.19, 0) (2 valleys), at a point near k = (0.73, 0, −0.66) (2 valleys, in one spin–orbit branch, 0.15 eV lower) and at Γ (one valley, 0.29 eV lower). Here k is in the reciprocal axes of the conventional cell. Valleys with a barrier of under 15 meV between them count as one. Where the coupling parts the spins, a valley that is named for a point may lie beside it.", "The highest power factor is sought among the dopings of 10¹⁷ to 10²¹ per cm³ that give the coefficient the carriers' own sign, and leave the Fermi level within 0.5 eV of the gap. At 300, 600 and 900 K it is still rising at one of those limits. At 300 K its coefficient is under 100 μV/K in size, so the carriers' own conduction of heat would leave a poor thermoelectric.", "The remaining notes are on the crystal's structure and ground state.", "The crystal lies 6 meV per atom above another structure of this formula, one from our own calculations in space group P4/m."]}, "run_times": {"this_property": ["r²SCAN+SOC single point with band energies, 7 runs (9 atoms, 81 k-points): from 8 s (bands at 14 k-points) to 21 s (bands at 151 k-points) on 16 vCPUs (AMD EPYC), summing to 1.8 min.", "Gaussian-process model of a hybrid's correction to the bands, 3 runs: 5 to 7 s each on 4 vCPUs (AMD EPYC), summing to 17 s.", "HSE06+SOC single point with band energies, 2 runs (9 atoms, 60 k-points, light settings): 55 s (bands at 20 k-points) and 68 s (bands at 27 k-points) on 16 vCPUs (AMD EPYC).", "BoltzTraP2, band interpolation and Boltzmann transport (9 atoms, 14 bands, 615 irreducible k-points): 17 s on 4 vCPUs (AMD EPYC).", "BoltzTraP2, band interpolation and search for valleys (9 atoms, 14 bands, 615 irreducible k-points): 12 s on 4 vCPUs (AMD EPYC).", "Together these used 65 vCPU-minutes."]}}